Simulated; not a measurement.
{"formula": "NiAuF", "space_group": "Pmn2_1", "property": "lattice thermal conductivity", "of": {"temperature_K": 300}, "method": {"name": "the phonons' Boltzmann equation with three-phonon, four-phonon and isotope scattering but none by electrons or spins, and wave-like tunnelling between branches, on forces from r²SCAN", "program": "The DFT code, phono3py 4.13 and FourPhonon 1.3, with our own scripts for the force constants", "known_error": "In our test on six metals, against the lattice's part in published calculations that have the electrons' scattering, three came within 15% and three were about 2 to 4 times too high, and four carbides and nitrides that we checked for their high values were 4 to 9 times too high."}, "notes": ["The crystal is taken as perfectly ordered, and any mixing of its elements on one kind of site, as in a solid solution, would usually lower the conductivity, and greatly if their masses differ widely.", "The conductivity is a mean over directions, for the perfect lattice as it is at 0 K, whether or not that survives to this temperature.", "The force constants were fitted to the forces in 244 randomly displaced supercells, without the long-range forces of Born charges, which need a gap.", "The forces are those of the antiferromagnetic state that was calculated, at 0 K. Heat that the spins carry is left out, and so is their scattering of phonons. That scattering would lower the lattice's part, above all where the spins are disordered.", "In r²SCAN the crystal has no gap, or one of under 0.1 eV. Heat that electrons carry, which is most of a good metal's, is left out, and so is their scattering of phonons. In our test, InAs, InSb and black phosphorus, whose calculated gaps are under 0.1 eV, came within 13% of their measured conductivities. Cu, TiC and θ-TaN came within 15% of the lattice's part in published calculations that have that scattering, but W was 4 times as high. Al was about 2 to 3.5 times as high as published even without it. TiN, HfN, TaC and NbC, which were checked for their high values, were 4 to 9 times as high as published lattice parts.", "The strongest bonds set the cubic forces' share, which says little of a loosely held atom.", "The carriers' medians are weighted by the heat that each mode carries, and that of the free path needn't be the product of the other two. These medians follow whichever modes still carry the heat, so more scattering can raise them.", "Branches are counted from the lowest at each wavevector.", "The phonons' mesh has 1,881 wavevectors, and a listed mode's share of the heat is that of all its equivalent wavevectors together. The modes nearest Γ also stand for the longer waves that the mesh misses, so their shares, and those of the lowest frequencies, depend on the mesh.", "Tunnelling between branches is in the conductivity, and is left out of the shares of the heat and of the medians.", "The heat capacity and the diffusivity too are the vibrations' alone.", "The supercells' electrons are smeared by 0.2 eV, which weakens any anomaly that comes from the Fermi surface.", "Wavevectors q are in the reciprocal axes of the conventional cell.", "The values leave out spin–orbit coupling.", "The remaining notes are on the crystal's structure and ground state.", "Without a U, r²SCAN can turn an insulating oxide or halide with moments into a metal.", "r²SCAN can give a metal moments that are too large, or that the real one lacks, and can choose the wrong order."], "structure": {"cell": {"a": 2.846, "b": 6.611, "c": 4.603}, "sites": [["Ni", "2a", 0, 0.1862, 0], ["Au", "2a", 0, 0.5701, 0.1838], ["F", "2a", 0, 0.9452, 0.7409]], "relaxed_in": "r²SCAN", "starting_structure": "a calculated one from the Alexandria database"}, "values": {"conductivity_W_per_m_K": 2.0, "conductivity_by_axis_W_per_m_K": {"a": 2.9, "b": 1.5, "c": 1.6}, "isotopically_pure_conductivity_W_per_m_K": 2.0, "conductivity_in_100_nm_grains_W_per_m_K": 1.7, "conductivity_by_axis_within_one_100_nm_grain_W_per_m_K": {"a": 2.6, "b": 1.2, "c": 1.3}, "frequency_below_which_heat_is_carried_in_100_nm_grains_cm-1": {"50%": 57, "90%": 175}, "percent_of_heat_by_the_lowest_three_branches_in_100_nm_grains": 56, "lattice_thermal_diffusivity_mm2_per_s": 0.77, "isochoric_heat_capacity_MJ_per_m3_K": 2.63, "heat_carriers": {"median_free_path_nm": 6.3, "median_speed_km_per_s": 1.5, "median_lifetime_ps": 4.6, "percent_of_heat_capacity_that_carries_half_the_heat": 3.5}, "frequency_below_which_heat_is_carried_cm-1": {"50%": 48, "90%": 169}, "percent_of_heat_by_frequency_cm-1": {"0 to 20": 16, "20 to 40": 25, "40 to 60": 18, "60 to 80": 9, "80 to 100": 7, "100 to 120": 4, "120 to 140": 4, "140 to 160": 4, "160 to 180": 6, "180 to 200": 3, "over 200": 4}, "percent_of_heat_by_branch": {"1": 21, "2": 20, "3": 21, "4": 7, "5": 7, "6": 3, "7 to 18": 21}, "modes_that_carry_the_most_heat": [{"branch": 3, "at": "q = (0, 0, 1/11)", "equivalent_wavevectors": 2, "frequency_cm-1": 17, "speed_km_per_s": 2.5, "lifetime_ps": 80, "percent_of_heat": 2.8}, {"branch": 3, "at": "q = (1/19, 1/9, 0)", "equivalent_wavevectors": 4, "frequency_cm-1": 26, "speed_km_per_s": 2.9, "lifetime_ps": 19, "percent_of_heat": 1.3}, {"branch": 1, "at": "q = (1/19, 0, 0)", "equivalent_wavevectors": 2, "frequency_cm-1": 10, "speed_km_per_s": 1.7, "lifetime_ps": 87, "percent_of_heat": 1.3}, {"branch": 3, "at": "q = (1/19, 1/9, 1/11)", "equivalent_wavevectors": 8, "frequency_cm-1": 33, "speed_km_per_s": 2.7, "lifetime_ps": 11, "percent_of_heat": 1.2}, {"branch": 3, "at": "q = (1/19, 0, 1/11)", "equivalent_wavevectors": 4, "frequency_cm-1": 26, "speed_km_per_s": 2.7, "lifetime_ps": 18, "percent_of_heat": 1.2}, {"branch": 3, "at": "q = (0, 1/9, 1/11)", "equivalent_wavevectors": 4, "frequency_cm-1": 29, "speed_km_per_s": 2.9, "lifetime_ps": 15, "percent_of_heat": 1.1}, {"branch": 3, "at": "q = (1/19, 0, 0)", "equivalent_wavevectors": 2, "frequency_cm-1": 20, "speed_km_per_s": 3.0, "lifetime_ps": 24, "percent_of_heat": 1.1}, {"branch": 1, "at": "q = (1/19, 1/9, 1/11)", "equivalent_wavevectors": 8, "frequency_cm-1": 16, "speed_km_per_s": 1.5, "lifetime_ps": 30, "percent_of_heat": 1.1}], "heat_capacity_weighted_anharmonic_linewidth_percent_of_frequency": 3.3, "cubic_forces_at_classical_thermal_displacements_percent_of_harmonic": 26, "four_phonon_percent_of_heat_carrying_phonons_scattering": 9, "tunnelling_percent_of_conductivity": 5}, "ground_state": {"method": "r²SCAN", "program": "dft", "energy_above_hull_meV_per_atom": 266, "magnetic_order": "antiferromagnetic"}, "notes_on_the_results": {"notes": ["The conductivity would be 11% higher without four-phonon scattering, and 3% lower in the relaxation-time approximation.", "Our own correction for the longest sound waves, which phono3py's mesh samples poorly, gives 8% of the conductivity.", "The grains' walls are taken to scatter every phonon. The conductivity in grains includes 0.11 W/(m K) of tunnelling, which was calculated again with the walls' scattering added to the modes' widths. The values by axis within one grain include tunnelling.", "Tunnelling isn't calculated again for the mean values without four-phonon scattering and with one isotope of each element, but is held at 0.11 W/(m K).", "By the fitted force constants, the lowest optical mode at Γ is 57 cm⁻¹, with 70% of its kinetic energy on Au, 17% on Ni and 13% on F; and the lowest mode of the waves that double the cell, at q = (0, 1/2, 0), is 34 cm⁻¹, moving the atoms mostly along c, with 97% of its kinetic energy on Au. Under 40 cm⁻¹ the fit can be off by tens of cm⁻¹, and can hide a weak instability. A mode can be low because its atoms are heavy, so these shares needn't show which atom is held most loosely.", "A separate calculation of its harmonic spectrum, by frozen waves, found no imaginary mode at its own wavevectors."]}, "run_times": {"this_property": ["Drawing of randomly displaced supercells: 2 s on 4 vCPUs (AMD EPYC).", "r²SCAN single point, 248 runs (spin-polarised): from 20 s (18 atoms, 72 k-points) to 99 s (30 atoms, 100 k-points) on 16 vCPUs, summing to 2.7 h.", "phono3py and FourPhonon, phonon Boltzmann transport with three-phonon scattering and randomly sampled four-phonon processes, after a fit of force constants to given forces (6 atoms, 1,881 three-phonon q-points): 6.7 min on 16 vCPUs (AMD EPYC).", "Together these used 45 vCPU-hours."]}}